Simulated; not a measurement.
{"formula": "ZrRhP", "space_group": "Pnma", "property": "Bader charges", "method": {"name": "r²SCAN, with Bader's analysis of the density", "program": "our DFT code", "known_error": "In our tests on over 100 crystals, our DFT code's and VASP's mean charges of an element differed by 0.01 e in the median, and by about 0.3 e at most, in perchlorates, where our DFT code's match a calculation with all the electrons."}, "notes": ["A Bader charge is not an oxidation state: in a salt it's usually smaller, and in an alloy it also counts how the atoms share the space.", "Our own script averages the atoms' charges, and gives any maximum of the density on a bond between two like atoms of a non-metal or metalloid to those atoms.", "Electrons between the atoms, as in an electride, count as an atom's unless the density has a maximum there."], "caution": "The crystal's structure or ground state is in some doubt; see the notes after the results.", "values": {"mean_charges_e": {"Zr": 1.67, "Rh": -0.61, "P": -1.06}, "mean_basin_volumes_Å3": {"Zr": 13.0, "Rh": 16.5, "P": 16.4}}, "structure": {"cell": {"a": 6.517, "b": 3.799, "c": 7.407}, "sites": [["Zr", "4c", 0.0267, 0.25, 0.1807], ["Rh", "4c", 0.1436, 0.25, 0.5626], ["P", "4c", 0.2604, 0.25, 0.878]], "relaxed_in": "r²SCAN", "starting_structure": "a calculated one from the Materials Project"}, "ground_state": {"method": "r²SCAN", "program": "our DFT code", "energy_above_hull_meV_per_atom": 0, "magnetic_order": "none"}, "notes_on_the_results": {"notes": ["The remaining notes are on the crystal's structure and ground state.", "The ground state's bands, in r²SCAN, touch or overlap only slightly, and that functional can close a real gap."]}, "run_times": {"this_property": ["Our DFT code, r²SCAN single point with Bader charges (12 atoms, 500 k-points): 9 s on 16 vCPUs (AMD EPYC)."]}}